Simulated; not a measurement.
{"formula": "Ta3Te2Se4", "space_group": "P3m1", "property": "altermagnetism and spin splitting", "method": {"name": "r²SCAN+rVV10", "program": "dft", "known_error": "Its classing of a given order agreed with a second analysis for all 137 antiferromagnets in our tests, so it is as sure as the calculated order and structure."}, "notes": ["The values leave out spin–orbit coupling.", "The remaining notes are on the crystal's structure and ground state.", "The magnetic orders were compared without spin–orbit coupling, which is strong on Ta, and can change which is lowest.", "r²SCAN+rVV10 can give a metal moments that are too large, or that the real one lacks, and can choose the wrong order."], "caution": "The crystal's structure or ground state is in some doubt; see the notes after the results.", "values": {"is_altermagnet": false, "largest_spin_moment_within_a_sphere_μB": 0.43}, "structure": {"cell": {"a": 3.521, "c": 20.744}, "sites": [["Ta", "1a", 0, 0, 0], ["Ta", "1a", 0, 0, 0.3592], ["Ta", "1b", "1/3", "2/3", 0.6705], ["Te", "1b", "1/3", "2/3", 0.0909], ["Te", "1b", "1/3", "2/3", 0.9093], ["Se", "1a", 0, 0, 0.5913], ["Se", "1a", 0, 0, 0.7499], ["Se", "1b", "1/3", "2/3", 0.2798], ["Se", "1b", "1/3", "2/3", 0.4384]], "relaxed_in": "r²SCAN+rVV10", "starting_structure": "a calculated one from the Alexandria database"}, "ground_state": {"method": "r²SCAN+rVV10", "program": "dft", "energy_above_hull_meV_per_atom": 46, "magnetic_order": "antiferromagnetic", "kind_of_order_is_decided_in_this_method": false}, "notes_on_the_results": {"notes": ["In the calculated order, spins are parallel out to 7.13 Å, and opposed in all of the Ta1–Ta2 pairs at 7.45 Å and in none of the Ta2–Ta3 pairs at 7.63 Å. An element's sites are numbered as they come in the structure. The real crystal's pattern can be another.", "It isn't an altermagnet, since a translation takes one spin's atoms to the other's, which makes the two spins' bands the same at every k-point. None of the orders that were searched is one.", "The remaining notes are on the crystal's structure and ground state.", "The crystal lies 46 meV per atom above another structure of this formula, one from our own calculations in space group C2/m.", "The magnetic order is undecided, since the lowest states are too close to rank with confidence.", "Spin–orbit coupling takes the ground state's density of states at the Fermi level from 0.42 to 0.63 per eV per atom. So large a change may come from a sharp peak, and is then unreliable."]}}